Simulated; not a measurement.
{"formula": "Ga2SbS4", "space_group": "I4/m", "property": "refractive index and optical absorption", "method": {"name": "r²SCAN+rVV10 by independent particles, moved to HSE06's gap, without excitons, local fields, phonons or spin–orbit coupling", "program": "dft", "known_error": "We have no test on magnets, and in our tests on 54 other crystals with direct gaps over 1.2 eV, it missed the refractive index measured below the gap by 3% on average."}, "notes": ["The onsets share the error of HSE06's gap. We have no test on such magnets, and in our tests on 44 magnetic insulators of 3d metals HSE06 missed the measured gap by 0.7 eV on average.", "The remaining notes are on the crystal's structure and ground state.", "Another structure of this formula, one built by analogy with a form of BiGa₂S₄, in space group P4/nnc, lies 103 meV per atom below the crystal.", "Where the moments lie on non-metals, the gap in r²SCAN+rVV10 can be far narrower than a hybrid functional's.", "r²SCAN+rVV10 can choose the wrong magnetic order, or give one to a crystal that really has none."], "structure": {"cell": {"a": 7.343, "c": 6.064}, "sites": [["Ga", "4d", 0, 0.5, 0.25], ["Sb", "2a", 0, 0, 0], ["S", "8h", 0.1689, 0.3378, 0]], "relaxed_in": "r²SCAN+rVV10", "starting_structure": "a calculated one from the Alexandria database"}, "values": {"refractive_index_at_long_wavelengths": 2.7, "electronic_permittivity": 7.26, "refractive_index_at_589_nm": 2.53, "refractive_index_at_589_nm_by_polarisation": {"across c": 2.7, "along c": 2.17}, "birefringence_at_long_wavelengths": 0.308, "birefringence_at_589_nm": 0.529, "abbe_number": null, "onset_of_direct_absorption_at_1_per_μm_eV": 1.81, "onset_above_band_gap_eV": 0.03, "onset_of_direct_absorption_at_10_per_μm_eV": 1.88, "direct_absorption_at_589_nm_per_μm": 3.0, "efficiency_of_an_ideal_solar_cell_0.5_μm_thick_by_direct_absorption_percent": 23.6}, "ground_state": {"method": "r²SCAN+rVV10", "program": "dft", "energy_above_hull_meV_per_atom": 103, "magnetic_order": "antiferromagnetic"}, "notes_on_the_results": {"notes": ["Every transition is moved up by 0.51 eV, which makes the least direct gap 1.78 eV, as in HSE06. That is also its band gap.", "The transition across r²SCAN+rVV10's least direct gap is forbidden or nearly so: its Kane energy 2|p|²/m is under 0.01 eV. The first transition at that point whose mean Kane energy is 1 eV or more lies 0.07 eV higher. But absorption is strong just above that gap, so the transition across the least direct gap doesn't describe the edge.", "The polarisations' onsets lie close together: their spread, from where one reaches 1 per μm to where all do, is 0.06 eV.", "Up to 9 eV, the mean ε₂, smoothed by 0.1 eV, has 5 peaks, of which the lowest in energy and the most prominent are 2.7 at 2.0 eV, 11 at 4.7 eV, 7.3 at 6.8 eV and 7.8 at 8.2 eV.", "Light of 589 nm lies above the direct gap, so the index there is the real part of a complex one, which we haven't tested and which can change fast with the wavelength. The mean index doesn't rise from 656 nm to 486, where it is 3.22 and 2.74, so it has no Abbe number.", "Sunlight (AM1.5G) offers 20.3 mA/cm² above the band gap of 1.78 eV, of which a film 500 nm thick on a mirror, with no reflection at its front, absorbs 17.4. With only the radiative loss of a perfect absorber with that gap, a film's efficiency would be 23.6%.", "In a magnet one shift for all transitions is crude, and those within an ion's own shell, which colour many such crystals, are missing. Local fields, which are strong in a molecule or a molecular ion, would lower the index most along its bonds, and can halve the birefringence. If p, d or f levels of Sb form a band edge, spin–orbit coupling mixes them, which can brighten a weak or forbidden transition, though not one that parity forbids."]}, "run_times": {"this_property": ["HSE06 single point with band energies (28 atoms, 18 k-points, bands at 6 k-points, spin-polarised): 1.7 min on 32 vCPUs (Intel Xeon).", "r²SCAN+rVV10 single point with independent-particle optics (28 atoms, 64 k-points, 251 bands, k·p interpolation between the k-points, spin-polarised): 59 s on 16 vCPUs (AMD EPYC).", "r²SCAN+rVV10 single point with independent-particle optics (28 atoms, 64 k-points, 1 k-point for the optics, 41 empty bands, spin-polarised): 30 s on 16 vCPUs (AMD EPYC).", "Together these used 78 vCPU-minutes."]}}